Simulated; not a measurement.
{"formula": "CaMnRhAs2", "space_group": "I-4m2", "property": "relaxed structure and formation energy", "method": {"name": "r²SCAN", "program": "dft", "known_error": "On magnetic metals in our tests, it missed measured formation enthalpies by 0.08 eV per atom and volumes by 2% on average. Its competing phases and elements may have used any of our builds. Put on one zero, their energies agreed within 0.13 meV per atom in nine of ten, but about one magnetic run in fifty ended in another state."}, "notes": ["A learned potential took the relaxation's first steps, and DFT finished it. No distortion of lower symmetry was looked for, except any that an order of spins or orbitals brings, so the crystal may be unstable against one.", "The hull is built from a list of measured and predicted phases of these elements, in the same method. Most of those were relaxed by a learned potential and then loosely by DFT, which in a few left the potential's cell as it was.", "In our tests the cohesive energies of 22 transition metals missed by 0.4 eV per atom on average, and a compound carries its elements' errors in proportion.", "The states at the Fermi level are averaged over about 0.1 eV.", "Our list of phases has no other structure of this formula, so none was compared.", "r²SCAN can give a metal moments that are too large, or that the real one lacks, and can choose the wrong order."], "caution": "Some of these results are doubtful; see the notes after them.", "values": {"formation_energy_eV_per_atom": -0.803, "energy_above_hull_meV_per_atom": 97, "cohesive_energy_eV_per_atom": 4.1, "band_gap_eV": 0.0, "states_at_fermi_level_per_eV_per_atom": 0.41, "unenhanced_sommerfeld_coefficient_mJ_per_K2_per_mol_of_atoms": 0.96, "density_g_per_cm3": 6.17, "volume_Å3_per_atom": 18.72, "magnetic_order": "antiferromagnetic", "kind_of_order_is_decided_in_this_method": true, "net_moment_μB_per_formula_unit": 0.0, "dimensions_of_bonding": 3, "is_polar": false, "nearest_neighbours_Å": {"Mn–As": 2.49, "Rh–As": 2.49, "Ca–As": 3.18}, "neighbours": {"Ca": "8 As at 3.18 Å [distorted CaAs₈ cube]", "Mn": "4 As at 2.49 Å and 4 Rh at 2.84 Å [MnAs₄ tetrahedron]", "Rh": "4 As at 2.49 Å and 4 Mn at 2.84 Å [RhAs₄ tetrahedron]", "As": "2 Mn at 2.49 Å, 2 Rh at 2.49 Å, 1 As at 2.87 Å and 4 Ca at 3.18 Å"}, "shortest_distances_of_other_pairs_Å": {"Ca–Mn": 3.53, "Ca–Rh": 3.53}, "lowest_mixture_of_other_formulas": [{"formula": "CaMn2As2", "space_group": "P-3m1", "share_of_atoms": 0.5, "formation_energy_eV_per_atom": -0.918, "structure_is_from": "the Materials Project"}, {"formula": "Ca5Rh19As12", "space_group": "P-62m", "share_of_atoms": 0.348, "formation_energy_eV_per_atom": -0.804, "structure_is_by_analogy": true}, {"formula": "CaAs", "space_group": "P-62m", "share_of_atoms": 0.103, "formation_energy_eV_per_atom": -1.288, "structure_is_from": "the Materials Project"}, {"formula": "RhAs2", "space_group": "P2_1/c", "share_of_atoms": 0.048, "formation_energy_eV_per_atom": -0.568, "structure_is_from": "the Materials Project"}], "energy_above_that_mixture_meV_per_atom": 97}, "structure": {"cell": {"a": 4.016, "c": 11.608}, "sites": [["Ca", "2a", 0, 0, 0], ["Mn", "2c", 0, 0.5, 0.25], ["Rh", "2d", 0, 0.5, 0.75], ["As", "4e", 0, 0, 0.3765]], "relaxed_in": "r²SCAN", "before_relaxation": {"source": "a calculated one from the Alexandria database", "space_group": "I-4m2", "cell": {"a": 4.122, "c": 10.513}, "sites": [["Ca", "2a", 0, 0, 0], ["Mn", "2c", 0, 0.5, 0.25], ["Rh", "2d", 0, 0.5, 0.75], ["As", "4e", 0, 0, 0.3672]]}}, "notes_on_the_results": {"notes": ["Through its 8 As, Ca shares faces with 4 Ca, edges with 4 Ca, 4 Mn and 4 Rh, and corners with 8 Mn and 8 Rh. Through its 4 As, Mn shares edges with 4 Ca and 4 Rh, and corners with 8 Ca and 4 Mn (Mn–As–Mn 108°). Through its 4 As, Rh shares edges with 4 Ca and 4 Mn, and corners with 8 Ca and 4 Rh (Rh–As–Rh 108°).", "The formation energy is relative to fcc Ca, antiferromagnetic δ-Mn (lower in r²SCAN than its usual form), fcc Rh and black As (not its usual form).", "In its magnetic order, a distortion strains the crystal by up to 0.4% and shifts atoms by up to 0.02 Å, which is averaged out in the structure that is given."]}, "run_times": {"relaxation_and_ground_state": ["The learned potential PET-OMat, first guess at the structure, which DFT may not use (5 atoms): 9 s on 4 vCPUs (AMD EPYC).", "r²SCAN single point, 17 runs (spin-polarised): from 7 s (5 atoms, 392 k-points, light settings) to 37 s (10 atoms, 200 k-points, light settings) on 4 vCPUs (AMD EPYC), summing to 4.5 min.", "r²SCAN single point, 5 runs (10 atoms, spin-polarised): from 15 s (288 k-points, light settings) to 20 s (480 k-points) on 16 vCPUs, summing to 85 s.", "r²SCAN relaxation, 5 runs (spin-polarised): from 12 s (5 atoms, 512 k-points, 6 steps) to 31 s (10 atoms, 240 k-points, 7 steps) on 16 vCPUs (AMD EPYC), summing to 1.9 min.", "r²SCAN single point with band energies (10 atoms, 480 k-points, bands at 314 k-points, spin-polarised): 73 s on 16 vCPUs (AMD EPYC).", "Together these used 91 vCPU-minutes."]}}